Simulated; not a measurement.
{"formula": "Mg3MnNi2", "space_group": "Fd-3m", "property": "plasma frequency and Fermi velocity", "method": {"name": "r²SCAN", "program": "The DFT code and BoltzTraP2 26.3.1", "known_error": "In our tests on 28 metals, its plasma frequencies missed the measured ones by 13% in the median and were mostly too high, most of all in the magnets Fe and FeSn, at 1.7 and 2.6 times the measured."}, "notes": ["BoltzTraP2 interpolated the bands from 2600 irreducible k-points. The sums over the Fermi surface are at 300 K, without spin–orbit coupling. The plasma frequency is Drude's, unscreened. All electrons are taken to have one mean free path λ, which isn't calculated. Correlations that make electrons heavier are left out.", "These are the figures of the magnetic order that is given, and can change much with that order.", "The remaining notes are on the crystal's structure and ground state.", "r²SCAN can give a metal moments that are too large, or that the real one lacks, and can choose the wrong order."], "caution": "The crystal's structure or ground state is in some doubt; see the notes after the results.", "structure": {"origin_choice": 2, "cell": {"a": 11.458}, "sites": [["Mg", "48f", 0.4255, 0.125, 0.125], ["Mn", "16c", 0, 0, 0], ["Ni", "32e", 0.2048, 0.2048, 0.2048]], "relaxed_in": "r²SCAN", "starting_structure": "a calculated one from the Materials Project"}, "values": {"plasma_frequency_eV": 3.86, "rms_fermi_velocity_1e5_m_per_s": 3.87, "resistivity_times_mean_free_path_1e-16_ohm_m2": 16.3, "spin_polarisation_of_current_percent": 73}, "ground_state": {"method": "r²SCAN", "program": "dft", "energy_above_hull_meV_per_atom": 0, "magnetic_order": "ferromagnetic", "kind_of_order_is_decided_in_this_method": false}, "notes_on_the_results": {"notes": ["The mean plasma frequency is 3.58 eV for the majority spin and 1.43 eV for the minority spin, which add in squares. In these sums the two spins have 0.23 and 0.37 states per eV and atom, with root-mean-square velocities of 5.83 and 1.82 × 10⁵ m/s. With one relaxation time, the current's spin polarisation is 73%, in favour of the majority spin.", "The remaining notes are on the crystal's structure and ground state.", "The magnetic order is undecided, since the lowest states are too close to rank with confidence."]}, "run_times": {"this_property": ["r²SCAN single point with band energies, 32 runs (24 atoms, 6×6×6 k-mesh, spin-polarised): from 18 s (bands at 16 k-points) to 1.7 min (bands at 242 k-points) on 16 vCPUs, summing to 33 min.", "BoltzTraP2, band interpolation and Boltzmann transport, 7 runs (24 atoms): from 6 s (20 bands, 16 irreducible k-points) to 1.9 min (22 bands, 2,600 irreducible k-points) on 4 vCPUs (AMD EPYC), summing to 3.2 min.", "Together these used 8.9 vCPU-hours."]}}